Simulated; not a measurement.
{"step": "CH3CHCH* → CH2CHCH* + H*", "face": "PtSi(011)", "about": "Part of a network of reactions for the thermal atomic layer deposition of PtSi on itself. The slab was cut from the crystal at rev-vdW-DF2's lattice (a = 5.657, b = 3.626, c = 5.967 Å), and is 8.2 Å thick, with its lowest 50% of atoms held and Si outermost. In rev-vdW-DF2 it had the lowest surface energy of 37 endings of 9 low-index faces that aren't polar, each in its smallest cell, at chemical potentials midway between those of the film's equilibria with its two neighbouring solids. In rev-vdW-DF2's tests of this slab with Cl, CO and an adatom, a finer k-mesh than the energies' moved an energy of adsorption by up to 0.02 eV (1.4%), and more held layers by 0.11 eV (9.7%), where the percentages are of those energies' mean size.", "method": "Plane-wave PAW DFT in our DFT code. rev-vdW-DF2 made the structures and vibrations, from starts that learned potentials proposed, and r²SCAN+rVV10, optB88-vdW and RPBE are single points on those structures. optB88-vdW is close kin to rev-vdW-DF2, so their agreement shows little, and RPBE has no dispersion, so it binds large fragments too weakly. A star marks what is adsorbed. Each fragment is alone in its cell on a clean face, where a film that grows is crowded and rough. Energies are electronic, with no zero-point energy unless they say so. The slab is Pt48Si48, with its lowest 48 atoms held, in a cell of 1.58 nm² by 25 Å, with a dipole correction. Its k-mesh is 2×2 shifted for structures and 2×2 shifted for energies, which are extrapolated from a Gaussian smearing of 0.2 eV. Each energy had a search for lower electronic states. rev-vdW-DF2's also tested for a magnet, and the other methods have spin only where it found one. Wavenumbers are with the slab held still, so by the reduced mass the stretch of a bond to one of its atoms is too low, by up to about half where that atom is much the lighter. Reactants and products are each at their lowest found, and apart, from runs that aren't among those timed here. Atoms count as bonded within 1.22 times the sum of their covalent radii plus 0.1 Å, and hollows of different stacking aren't told apart.", "search": "The learned potential PET-MAD began 18 scans and 40 guesses with the bonds half made, and refined the lowest, which it also tried at 24 other places. Another learned potential climbed from 32 copies of the lowest tops. DFT tried 4 of the lowest paths, and a lower one may exist. Moves between sites and conformers are taken to be faster than the step. One calculator jumped between all these structures, which is the likely cause of any warning on its trajectory's energy.", "known_errors": ["Against 15 barriers of small molecules on Ru, Rh, Ir and NiAl, derived from measurements (three are those of functionals that match molecular beams, one of them RPBE), the mean absolute error was 0.41 eV (46% of the mean size) in rev-vdW-DF2, 0.50 (55%) in r²SCAN+rVV10, 0.35 (39%) in optB88-vdW and 0.16 (18%) in RPBE. On average rev-vdW-DF2 put the 7 from the gas 0.56 eV (77%) too low, the 5 splittings on the surface 0.29 eV (31%) too low and the 3 recombinations 0.28 eV (22%) too high. In rev-vdW-DF2, 29 differences between them of over 0.2 eV (0.87 on average) were 58% off, and 86% had the right sign. So rev-vdW-DF2 missed our pass mark (0.2 eV and 25%, with differences under 50% off and 85% right in sign). RPBE met it. Trends between faces are barely tested. No measured case had a halogen, a precursor or a large ligand, or was on Mo or a silicide.", "A random 162 steps were searched again on PET-MAD alone, about three times as hard and from another seed. In rev-vdW-DF2 its top was over 0.1 eV lower (about 14% of a typical barrier) in 24, and that much higher in 11. Only 10 of the lower ones were converged saddles that lead to the products, and those were at most 0.5 eV lower.", "As a test of the program alone, VASP made r²SCAN+rVV10 single points on the same structures for 1099 steps of smaller fragments without spin. Its barriers differed from our DFT code's by a mean 0.004 eV (0.6% of their mean size), and by at most 0.03."], "outcome": "The top is a saddle that was converged on DFT's forces, with a negative curvature along its mode. DFT relaxations from its two sides gave the structures before and after it. Those could stop at 0.05 eV/Å, so either may be a shelf and no true minimum.", "top_above_the_reactants_eV": {"rev-vdW-DF2": 0.83, "r²SCAN+rVV10": 0.81, "optB88-vdW": 0.86, "RPBE": 1.03, "range": "0.22 eV, 25% of their mean size (0.05 eV without RPBE)"}, "reaction_energy_eV": {"rev-vdW-DF2": -0.65, "r²SCAN+rVV10": -0.9, "optB88-vdW": -0.62, "RPBE": -0.51, "range": "0.39 eV, 58% of their mean size (0.28 eV without RPBE)", "signs": "agree"}, "rates": {"about": "By transition-state theory, at kT/h over the highest in free energy of the top and the two sides, with no tunnelling, diffusion or count of equivalent paths. Where two fragments meet, a constant is per site, and is to be multiplied by both coverages. The adsorbate's atoms vibrate harmonically on a rigid slab, with imaginary modes and those under 50 cm⁻¹ raised to that, which understates the entropy of what is loosely bound.", "°C": [200, 300, 400], "forward": {"rev-vdW-DF2_zero_point_change_to_the_top_eV": -0.14, "rev-vdW-DF2_prefactor_over_the_top_at_300_°C_per_s": "6.2e+11", "log10_rate_constant_per_s": {"rev-vdW-DF2": [4.5, 5.8, 6.7], "r²SCAN+rVV10": [4.7, 5.9, 6.8], "optB88-vdW": [4.1, 5.5, 6.4], "RPBE": [2.4, 4.0, 5.2], "range": [2.3, 1.9, 1.6], "range_without_RPBE": [0.6, 0.4, 0.4]}}, "backward": {"rev-vdW-DF2_zero_point_change_to_the_top_eV": -0.06, "rev-vdW-DF2_prefactor_over_the_top_at_300_°C_per_s": "1.2e+13", "log10_rate_constant_per_s": {"rev-vdW-DF2": [-2.1, 0.6, 2.5], "r²SCAN+rVV10": [-4.6, -1.4, 0.8], "optB88-vdW": [-2.1, 0.6, 2.5], "RPBE": [-2.7, 0.1, 2.1], "range": [2.5, 2.0, 1.7], "range_without_RPBE": [2.5, 2.0, 1.7]}}}, "in_rev-vdW-DF2": {"apart": {"CH3CHCH*": "C to 1 Si", "CH2CHCH*": "C to 1 Si (×2)", "H*": "H to 1 Si"}, "along_the_path": {"before": {"eV_against_the_top_on_the_structures_mesh": -0.79, "parting_C5–H7_Å": 1.1, "bonded": "C to 1 Si"}, "top": {"eV_against_the_top_on_the_structures_mesh": 0.0, "parting_C5–H7_Å": 1.71, "bonded": "C to 1 Si; H to 1 Si"}, "after": {"eV_against_the_top_on_the_structures_mesh": -0.13, "parting_C5–H7_Å": 2.6, "bonded": "C to 1 Si; H to 1 Si"}}, "at_the_top": {"bonds_to_the_slab_Å": {"C1–Si(s)": [1.84], "H7–Si(s)": [1.59]}, "own_bonds_Å": {"C1–H2": 1.1, "C1–C3": 1.4, "C3–H4": 1.1, "C3–C5": 1.39, "C5–H6": 1.09, "C5–H8": 1.09}, "bader_charge_e": -1.07, "bader_charges_e": {"C1": -0.79, "H2": 0.05, "C3": 0.02, "H4": 0.03, "C5": -0.06, "H6": 0.05, "H7": -0.42, "H8": 0.05}, "work_function_eV": {"clean": 5.07, "with_it": 4.71}, "largest_move_of_a_slab_atom_Å": 0.1, "wavenumbers_cm-1": "586i 60 134 172 306 352 443 605 668 719 775 935 974 1013 1079 1227 1308 1366 1429 1547 3024 3034 3043 3130", "structure_Å": "C1 0.00 0.00 1.51; H2 1.05 -0.28 1.62; C3 -0.88 -0.41 2.52; H4 -0.47 -1.08 3.29; C5 -2.24 -0.16 2.56; H6 -2.68 0.64 1.96; H7 -2.85 -1.31 1.46; H8 -2.83 -0.50 3.42; Si(s) -0.37 0.90 -0.05; Si(s) -2.83 -1.68 -0.09"}}, "run_times": ["a search for a fragment's poses with the learned potential PET-MAD (104 atoms): 661 s on 16 vCPUs (AMD EPYC).", "a search for a step's saddles with the learned potential PET-MAD (104 atoms): 906 s on 16 vCPUs (AMD EPYC).", "rev-vdW-DF2 search for a saddle and its ends in our DFT code, with the learned potential PET-MAD choosing the steps, 2 runs (104 atoms): 753 to 1,447 s each on 16 vCPUs (Intel Xeon).", "rev-vdW-DF2 relaxation of a slab in our DFT code (96 atoms): 43 s on 16 vCPUs (AMD EPYC).", "rev-vdW-DF2 single point on a slab in our DFT code, with a search for lower electronic states, 3 runs (96 to 104 atoms): 25 to 684 s each on 16 vCPUs (AMD EPYC).", "r²SCAN+rVV10 single point on a slab in our DFT code, with a search for lower electronic states, 2 runs (96 to 104 atoms): 137 to 161 s each on 16 vCPUs (AMD EPYC).", "optB88-vdW single point on a slab in our DFT code, with a search for lower electronic states, 2 runs (96 to 104 atoms): 42 to 45 s each on 16 vCPUs (AMD EPYC).", "RPBE single point on a slab in our DFT code, with a search for lower electronic states, 2 runs (96 to 104 atoms): 25 to 70 s each on 16 vCPUs (AMD EPYC, Intel Xeon).", "searches for saddles and their ends with a learned potential, and not DFT (104 atoms): 8 s on one shared H100.", "rev-vdW-DF2 force constants of an adsorbate by finite differences in our DFT code, 2 runs (104 atoms): 724 to 1,507 s each on 16 vCPUs (Intel Xeon)."]}